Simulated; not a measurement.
{"material": "Two layers of MoS₂, parallel, under a vertical pressure of 4 GPa", "series": ["Two layers of MoS₂, parallel: the vertical pressure changes"], "method": "Plane-wave PAW DFT in VASP, with static nuclei and a dipole correction, for a free-standing stack. It's relaxed in r²SCAN+rVV10 at 380 eV and 12×12 k-points, and again in each of rev-vdW-DF2, optB86b-vdW and LDA, on that method's own lattice. The lattice is the lone layer's. HSE06-D3(BJ) gives single points on the r²SCAN+rVV10 structures, at 350 eV and 9×9 k-points. Levels are generalised Kohn–Sham ones, on the mesh and the lines of symmetry, or for HSE06 on its mesh and at the main method's edges and valleys. Spin–orbit coupling is left out unless it's named, and starts with spin were tried in r²SCAN+rVV10. Each layer's type of structure is assumed, and it may never have been made in that form. The whole upper layer is shifted along the cell's long diagonal, and at each shift only its mean place in the plane is held. Each stacking keeps its symmetry, which in the hollows is threefold. Barriers and stresses are read from a Fourier series through those energies and slopes. The pressure is a constant force on the outermost atoms, whose work the energies include. Real bilayers switch by moving their walls, so the barrier gives no coercive field. The FFT grids are set by hand, so that compared runs share them, and VASP warns wherever one is under its accurate size.", "definitions": "In the eclipsed stacking the facing anions lie over each other, and the hollow ones are a third and two thirds of the cell's long diagonal from it. A stacking's letters are its planes' sites from the bottom, with capitals for the anions and a space between layers. Two layers are parallel if the sites run the same way from the first plane of each to its second. The binding energy is against the layers alone on the same lattice, per area of one interface, and a spacing is between the facing planes of atoms. The potential's step is the electrostatic potential in the vacuum above less that below, and so is positive where the dipole points up. An electron's vacuum level is that much higher below than above. The polarisation is the dipole per area, which is ε₀ times the step. The moved electrons are those that cross the middle of a gap as the layers are put together.", "known_errors": ["Against measurements, r²SCAN+rVV10's mean absolute error, as a share of their mean, is 16% for the steps of BN's and four dichalcogenides' parallel stacks of 2 to 6 layers (chiefly Wang et al., arXiv:2108.07659, and Cao et al., arXiv:2407.20303; 14 values, mostly too low; 18% in changes between like cases, with 13 of 16 the right way; mark met); 2.8% for a BN bilayer's steps up to 1.7 GPa (arXiv:2609.30491; 5 values, mostly too high; 13% in changes between like cases, with 10 of 10 the right way; mark met); 6% for the splittings at K between the layers of WSe₂ (2 values; 36% in changes between like cases, with 1 of 1 the right way; mark met); 7% for bilayers' shear modes (10 values, mostly too low; 29% in changes between like cases, with 4 of 4 the right way; mark met); 6% for their breathing modes (7 values, mostly too low; 48% in changes between like cases, with 5 of 5 the right way; mark met); 51% for a shear wall's width in WS₂ (Weston et al., arXiv:1911.12664, who don't define it; 1 value, too high; mark missed); 0.3% for hexagonal layers' lattice constants, against their bulk crystals' (11 values, mostly too high; 2.2% in changes between like cases, with 53 of 53 the right way; mark met); 1.6% for the distances between layers' middles, against their bulk crystals' (13 values, mostly too high; 3.4% in changes between like cases, with 67 of 67 the right way; mark met). The marks are our own, and were set beforehand.", "Barriers and binding energies weren't checked against measurements. In an early sample of these bilayers, the bridge's energy differs from the RPA's by 6% (40 cases, and 30% at worst) in r²SCAN+rVV10, and by 77% (40 cases, mostly above, and 124% at worst) in HSE06-D3(BJ). Neither the RPA nor HSE06-D3(BJ) has its own spacings, on which that energy depends steeply.", "The LDA has no long-range dispersion. Its binding energies in an early sample of bilayers differ from r²SCAN+rVV10's by 34% (144 cases, mostly below, and 50% at worst).", "In an early sample, Quantum ESPRESSO differs from VASP by 7% (47 cases, mostly below, and at worst −9.9 against +1.9 mV) in the step, and 11% (56 cases, mostly below, and 18% at worst) in the bridge's energy. Each such percentage is the sum of the differences' sizes over the sum of the values'. A later case can differ by more than the sample's worst.", "A Janus layer's own step differs between the codes through Quantum ESPRESSO's potentials, which were made for PBE. In one MoSSe layer its step is 11% under VASP's with PseudoDojo's and 5% over with SG15's, while harder potentials move VASP's by under 2%.", "Band edges and gaps weren't checked against measurements. These methods' gaps, HSE06's included, are usually under a free layer's quasiparticle gap."], "layers_from_the_bottom": [{"layer": "MoS₂", "structure": "trigonal prismatic (H)", "r²SCAN+rVV10": {"own_lattice_constant_A": 3.171, "strain_percent": 0.0, "size_of_its_own_step_V": 0.0}}], "symmetry": "The two hollow stackings are each other's mirror images, with the same energy and opposite dipoles. So only the first is listed, and the bridge and the eclipsed stacking have no vertical dipole.", "lattice_constant_A": {"r²SCAN+rVV10": 3.171, "rev-vdW-DF2": 3.163, "optB86b-vdW": 3.161, "LDA": 3.12}, "stackings": {"first hollow": {"sites": "AbA BcB", "spacing_A": {"r²SCAN+rVV10": 2.773, "rev-vdW-DF2": 2.698, "optB86b-vdW": 2.708, "LDA": 2.597}, "potential's_step_mV": {"r²SCAN+rVV10": -104.4, "rev-vdW-DF2": -112.1, "optB86b-vdW": -109.6, "LDA": -137.0, "HSE06-D3(BJ)": -99.7}, "upward_force_left_on_the_upper_layer_eV_per_A_per_cell": {"HSE06-D3(BJ)": -0.182}, "electrons_moved_up_1e12_per_cm2": {"r²SCAN+rVV10": [3.79]}, "rise_of_the_mean_potential_at_the_atoms_between_the_layers_mV": {"r²SCAN+rVV10": -101.5, "rev-vdW-DF2": -108.8, "rev-vdW-DF2 with spin–orbit coupling": -108.7, "optB86b-vdW": -105.9, "LDA": -132.1, "HSE06": -97.3}, "shear_mode_of_rigid_layers_per_cm": {"r²SCAN+rVV10": 32.8, "rev-vdW-DF2": 34.8, "optB86b-vdW": 34.3, "LDA": 38.5}, "breathing_mode_of_rigid_layers_per_cm": {"r²SCAN+rVV10": 57.7, "rev-vdW-DF2": 58.7, "optB86b-vdW": 58.1, "LDA": 61.0}, "gap_eV": {"r²SCAN+rVV10": 0.958, "rev-vdW-DF2": 0.915, "rev-vdW-DF2 with spin–orbit coupling": 0.908, "optB86b-vdW": 0.941, "LDA": 0.833, "HSE06": 1.349}, "valence_and_conduction_edges_against_the_vacuum_above_eV": {"r²SCAN+rVV10": [-5.484, -4.527], "rev-vdW-DF2": [-5.475, -4.56], "rev-vdW-DF2 with spin–orbit coupling": [-5.472, -4.565], "optB86b-vdW": [-5.442, -4.501], "LDA": [-5.348, -4.515], "HSE06": [-5.709, -4.361]}, "their_places": {"r²SCAN+rVV10": ["Γ, with 46% and 55% on the layers from the bottom", "K, with 100% and 0% on the layers from the bottom"], "rev-vdW-DF2 with spin–orbit coupling": ["Γ, with 46% and 54% on the layers from the bottom", "K, with 100% and 0% on the layers from the bottom"], "HSE06": ["Γ, with 46% and 54% on the layers from the bottom", "K, with 100% and 0% on the layers from the bottom"]}, "splitting_of_the_top_two_filled_levels_at_K_meV": {"r²SCAN+rVV10": 115.0, "rev-vdW-DF2": 126.0, "rev-vdW-DF2 with spin–orbit coupling": 126.0, "optB86b-vdW": 123.0, "LDA": 158.0, "HSE06": 112.0}}, "bridge": {"sites": "midway between the hollows", "energy_over_the_first_hollow_meV_per_cell": {"r²SCAN+rVV10": 35.89, "LDA": 46.56, "HSE06-D3(BJ)": 48.77}, "spacing_A": {"r²SCAN+rVV10": 2.867, "LDA": 2.713}, "upward_force_left_on_the_upper_layer_eV_per_A_per_cell": {"HSE06-D3(BJ)": -0.166}}, "eclipsed": {"sites": "AbA AbA", "energy_over_the_first_hollow_meV_per_cell": {"r²SCAN+rVV10": 191.61, "rev-vdW-DF2": 198.95, "optB86b-vdW": 194.66, "LDA": 213.56, "HSE06-D3(BJ)": 248.99}, "spacing_A": {"r²SCAN+rVV10": 3.328, "rev-vdW-DF2": 3.281, "optB86b-vdW": 3.285, "LDA": 3.252}, "upward_force_left_on_the_upper_layer_eV_per_A_per_cell": {"HSE06-D3(BJ)": -0.129}}}, "sliding_between_the_hollows": {"change_in_the_step_from_the_first_to_the_second_mV": {"r²SCAN+rVV10": 208.8, "rev-vdW-DF2": 224.3, "optB86b-vdW": 219.3, "LDA": 274.1, "HSE06-D3(BJ)": 199.3}, "half_the_change_in_polarisation_pC_per_m": {"r²SCAN+rVV10": 0.924, "rev-vdW-DF2": 0.993, "optB86b-vdW": 0.971, "LDA": 1.213, "HSE06-D3(BJ)": 0.882}, "methods_agree_on_that_change's_sign": "yes", "barrier_from_the_lower_hollow_meV_per_cell": {"r²SCAN+rVV10": 35.89, "LDA": 46.56}, "barrier_from_the_lower_hollow_meV_per_A2": {"r²SCAN+rVV10": 4.121, "LDA": 5.522}, "largest_shear_stress_out_of_the_lower_hollow_MPa": {"r²SCAN+rVV10": 1126.0, "rev-vdW-DF2": 1253.0, "optB86b-vdW": 1225.0, "LDA": 1544.0}}, "lone_wall_between_opposite_domains": {"model": "These are worked out from each method's sliding curve and the layer's stiffness, by the continuum Frenkel–Kontorova model of two flat sheets that share the strain, and not from a cell with a wall in it. A shear wall runs along the slip, and a tensile one across it. The width is the slip over its steepest gradient.", "layer's_C11_and_C12_N_per_m": {"r²SCAN+rVV10": [144.5, 36.0], "rev-vdW-DF2": [137.9, 32.2], "optB86b-vdW": [138.8, 32.5], "LDA": [146.7, 33.5]}, "shear_wall's_energy_eV_per_nm": {"r²SCAN+rVV10": 1.433, "rev-vdW-DF2": 1.487, "optB86b-vdW": 1.473, "LDA": 1.675}, "shear_wall's_width_nm": {"r²SCAN+rVV10": 2.62, "rev-vdW-DF2": 2.45, "optB86b-vdW": 2.49, "LDA": 2.28}, "tensile_wall's_energy_eV_per_nm": {"r²SCAN+rVV10": 2.339, "rev-vdW-DF2": 2.403, "optB86b-vdW": 2.381, "LDA": 2.696}, "tensile_wall's_width_nm": {"r²SCAN+rVV10": 4.28, "rev-vdW-DF2": 3.97, "optB86b-vdW": 4.02, "LDA": 3.67}}, "r²SCAN+rVV10_along_the_long_diagonal": {"shift_from_the_eclipsed_stacking_A": [0.0, 0.915, 1.831, 2.289, 2.746], "energy_meV_per_cell": [191.61, 114.34, 0.0, 20.05, 35.89], "spacing_A": [3.328, 3.09, 2.773, 2.825, 2.867], "potential's_step_mV": [0.0, -20.4, -104.4, -69.2, 0.0]}, "r²SCAN+rVV10_structure_in_the_first_hollow": {"cell_A": [[2.7463, -1.5856, 0.0], [2.7463, 1.5856, 0.0], [0.0, 0.0, 24.0]], "fractional_positions": {"S": "0.0000 0.0000 0.3132; 0.0000 0.0000 0.4422; 0.3333 0.3333 0.5578; 0.3333 0.3333 0.6868", "Mo": "0.3333 0.3333 0.3777; 0.6667 0.6667 0.6223"}}, "run_times": ["r²SCAN+rVV10 relaxation in VASP, 5 runs (3 to 6 atoms): 48 to 282 s each on 8 vCPUs (AMD EPYC).", "r²SCAN+rVV10 relaxation in VASP, 6 runs (3 to 6 atoms): 91 to 449 s each on 16 vCPUs (AMD EPYC, Intel Xeon).", "r²SCAN+rVV10 single point and bands in VASP (6 atoms): 131 s on 16 vCPUs (AMD EPYC).", "r²SCAN+rVV10 single points in VASP (6 atoms): 339 s on 8 vCPUs (AMD EPYC).", "rev-vdW-DF2 relaxation in VASP, 9 runs (3 to 6 atoms): 22 to 356 s each on 8 vCPUs (AMD EPYC, Intel Xeon).", "rev-vdW-DF2 single point and bands in VASP (6 atoms): 83 s on 8 vCPUs (AMD EPYC).", "rev-vdW-DF2 single point and bands with spin–orbit coupling in VASP (6 atoms): 214 s on 16 vCPUs (Intel Xeon).", "rev-vdW-DF2 single points in VASP (6 atoms): 175 s on 8 vCPUs (AMD EPYC).", "optB86b-vdW relaxation in VASP, 9 runs (3 to 6 atoms): 32 to 355 s each on 8 vCPUs (AMD EPYC, Intel Xeon).", "optB86b-vdW single point and bands in VASP (6 atoms): 93 s on 8 vCPUs (AMD EPYC).", "optB86b-vdW single points in VASP (6 atoms): 263 s on 8 vCPUs (AMD EPYC).", "LDA relaxation in VASP, 9 runs (3 to 6 atoms): 15 to 373 s each on 8 vCPUs (AMD EPYC, Intel Xeon).", "LDA single point and bands in VASP (6 atoms): 97 s on 8 vCPUs (AMD EPYC).", "LDA single points in VASP (6 atoms): 239 s on 8 vCPUs (AMD EPYC).", "HSE06-D3(BJ) single point in VASP, 3 runs (6 atoms): 574 to 914 s each on 32 vCPUs (AMD EPYC, Intel Xeon).", "r²SCAN+rVV10 single points with spin in VASP (6 atoms): 519 s on 8 vCPUs (AMD EPYC).", "r²SCAN+rVV10 single points of the layers, together and alone, in VASP (6 atoms): 206 s on 8 vCPUs (AMD EPYC)."]}